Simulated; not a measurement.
{"formula": "AgICl", "space_group": "C2/m", "property": "orbital make-up of the electronic states", "method": {"name": "r²SCAN+rVV10, with Löwdin's projections of the states", "program": "our DFT code", "known_error": "In our tests on 61 crystals, our DFT code and VASP agreed within 0.05 eV on a centre and 1 point on a share nine times in ten, but another choice of orbitals often changes a share by 10 to 60% of itself, and typically moves a centre by 0.1 eV, or by 0.3 for an early metal's d and 0.7 for a metal's p."}, "notes": ["Our DFT code projects the states on free atoms' orbitals, made orthogonal by Löwdin's method, and our own script averages over energy, so counts and shares are approximate.", "A shell's centre is the mean energy of the middle 80% of its filled states, over all its element's atoms, and its marks are the means around their 10% and 90% points. Its count includes its share of the bonds, so a formally empty shell has one too.", "Energies are from the Fermi level, and states are counted down to −12 eV, or −17 for I 5p and Cl 3p. A shell may have gaps between its marks, so its centre is a mean and needn't be a level. Weight in a distant band can pull a mark far out, and the centre too.", "Densities of states are of both spins, and are converged to about 5%, except beside narrow peaks and in dips. Those at the Fermi level are averaged over about 0.1 eV, so beside a steep edge they take in its tail.", "The rest of the states lies in shells that aren't named, such as most elements' outer s, or in no orbital, as between the atoms. Most metals' empty p shells aren't projected on, so their neighbours' counts and shares take in part of that weight.", "These states are calculated without spin–orbit coupling, which would split I 5p."], "caution": "The crystal's structure or ground state is in some doubt; see the notes after the results.", "structure": {"cell": {"a": 12.07, "b": 3.919, "c": 7.197, "beta": 89.81}, "sites": [["Ag", "4i", 0.2458, 0, 0.2703], ["I", "4i", 0.3959, 0, 0.874], ["Cl", "4i", 0.1377, 0, 0.6283]], "relaxed_in": "r²SCAN+rVV10", "starting_structure": "a calculated one from the Alexandria database"}, "values": {"filled_shells": {"Ag 4d": {"electrons_per_atom": 9.7, "centre_eV": -3.52, "lower_mark_eV": -4.8, "upper_mark_eV": -1.7}, "I 5p": {"electrons_per_atom": 5.1, "centre_eV": -2.63, "lower_mark_eV": -5.0, "upper_mark_eV": -0.8}, "Cl 3p": {"electrons_per_atom": 5.6, "centre_eV": -2.88, "lower_mark_eV": -4.8, "upper_mark_eV": -1.0}}, "states_at_the_fermi_level_per_eV_per_atom": 0.16, "mean_states_per_eV_per_atom_in_ranges_from_the_fermi_level": {"−1.5 to 0 eV": 0.77, "−0.3 to 0 eV": 0.17, "0 to 0.3 eV": 0.5, "0 to 1.5 eV": 0.22}, "shares_at_the_fermi_level_percent": {"I 5p": 54, "Ag 4d": 22, "Cl 3p": 21, "the rest": 2}, "states_at_the_fermi_level_per_eV_per_atom_of_its_element": {"Ag 4d": 0.1, "I 5p": 0.26, "Cl 3p": 0.098}}, "ground_state": {"method": "r²SCAN+rVV10", "program": "our DFT code", "energy_above_hull_meV_per_atom": 55, "magnetic_order": "none"}, "notes_on_the_results": {"notes": ["Within 1.5 eV of the Fermi level the density of states, per eV and atom and averaged over about 0.1 eV, is highest (1.70) at −0.90 eV. It stays above half of that from −1.33 to −0.68 eV. Within 1.5 eV of the Fermi level it is lowest (0.000) at the upper end of that range.", "The remaining notes are on the crystal's structure and ground state.", "The crystal's strongest bonds, judged by their lengths, formed layers before its relaxation, and now form a three-dimensional network.", "The ground state's bands, in r²SCAN+rVV10, touch or overlap only slightly, and that functional can close a real gap.", "Spin–orbit coupling takes the ground state's density of states at the Fermi level from 0.16 to 0.21 per eV per atom."]}, "run_times": {"this_property": ["Our DFT code, r²SCAN+rVV10 single point with density of states (6 atoms, 500 k-points, 2,916-point k-mesh for the density of states): 58 s on 16 vCPUs (Intel Xeon)."]}}